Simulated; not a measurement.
{"formula": "Cr7Se8", "space_group": "C2/m", "property": "optical response and colour of a metal", "method": {"name": "r²SCAN", "program": "dft", "known_error": "In our tests on 21 metals, its reflectance near 633 nm missed the measured one by 4 percentage points in the median, but by 19 to 28 in copper, TiN and AuAl₂, and in an earlier test by 38 in VN."}, "notes": ["The spectrum is that of independent particles, without local fields or spin–orbit coupling. The free electrons' damping isn't calculated, but taken as 0.1 eV. The transitions between bands are smeared by 0.1 eV, and their lifetimes, which would smooth peaks and dips, are left out.", "A reflectance is a flat surface's at normal incidence, and the colour is that of its mirror reflection in daylight. They and ε are means over polarisations. The film is free-standing and has that mean ε, and the sunlight is AM1.5G. The sphere is far smaller than the wavelength, and a value for a range is a mean over photon energy. The dip is the lowest clear local minimum from 390 to 750 nm, and its place is only rough.", "These are the figures of the magnetic order that is given, and can change much with that order. The plasma energy and colour can be far off if the moments are false.", "The lowest plasmon is taken as the first energy at which ε₁ rises through zero with an ε₂ under 2, or under 5 if that zero is sharp. The strongest peak of energy loss can lie far higher. Over 8 eV ε₁ often grazes zero, so the plasmon can be many eV wide, and another zero could have counted. Its energy hasn't been tested against measurement.", "The remaining notes are on the crystal's structure and ground state.", "Without a U, r²SCAN can turn an insulating sulfide or selenide with moments into a metal, as r²SCAN did GaV₄S₈ in our tests, though most such metals had no gap in HSE06 either.", "r²SCAN can give a metal moments that are too large, or that the real one lacks, and can choose the wrong order.", "r²SCAN's large moments on Cr made several metals' volumes over 5% too large in our tests.", "r²SCAN puts the magnetic metals Cr, Fe and Co too low in energy beside many of their compounds, so this crystal's energy above the hull may be too high."], "caution": "The crystal's structure or ground state is in some doubt; see the notes after the results.", "values": {"unscreened_plasma_energy_of_free_electrons_eV": 1.87, "least_unscreened_plasma_energy_over_polarisations_eV": 1.63, "polarisation_of_plasmon_and_onset": "in the direction in which the crystal conducts best", "lowest_plasmon_eV": 20.28, "interband_onset_eV": null, "reflectance_percent": {"450 nm": 20, "550 nm": 20, "633 nm": 28, "650 nm": 31}, "permittivity_at_633_nm": {"ε1": 0.93, "ε2": 5.0}, "dip_in_reflectance": {"wavelength_nm": 520, "reflectance_percent": 19}, "interband_ε2": {"0.5 eV": 50, "0.75 eV": 24, "1 eV": 15, "1.25 eV": 11, "1.5 eV": 8.1, "2 eV": 4.7, "3 eV": 3.5, "5 eV": 8.3}, "colour_CIELAB": {"L*": 53, "a*": 8, "b*": 3, "C*": 9}, "sunlight_absorbed_by_an_opaque_piece_percent": 61, "daylight_through_a_10_nm_film_percent": 66, "width_of_hyperbolic_range_eV": 0.0, "absorption_of_a_small_sphere_in_water_um2_per_um3": {"400 to 700 nm": 17, "700 to 1350 nm": 14}, "mean_interband_ε2_from_800_to_2500_nm": 19}, "structure": {"cell": {"a": 12.222, "b": 7.474, "c": 8.829, "beta": 133.06}, "sites": [["Cr", "2a", 0, 0, 0], ["Cr", "4f", 0.25, 0.25, 0.5], ["Cr", "4h", 0, 0.2678, 0.5], ["Cr", "4i", 0.2647, 0, 0.0073], ["Se", "4i", 0.0349, 0, 0.3317], ["Se", "4i", 0.4522, 0, 0.6666], ["Se", "8j", 0.2162, 0.2428, 0.1693]], "relaxed_in": "r²SCAN", "starting_structure": "a measured one from the Crystallography Open Database"}, "ground_state": {"method": "r²SCAN", "program": "dft", "energy_above_hull_meV_per_atom": 9, "magnetic_order": "ferromagnetic"}, "notes_on_the_results": {"notes": ["The free electrons' plasma energy is 1.87 eV (2.2 at 5° from a, 1.8 nearly perpendicular to the ab plane and 1.6 along b). The plasmon is given for light polarised in the direction in which the crystal conducts best. That polarisation's ε₁ first rises through zero at 1.96 eV, but with an ε₂ of 3.5 that is too damped to count as a plasmon. With such a loss a zero counts only if its width is under a fifth of its energy, and this one's width is 0.68 eV. The lowest zero that is sharp, or has little loss, is the plasmon at 20.28 eV.", "Up to 8 eV, the mean ε₂ of the transitions between bands has a local peak of 8.3 at 4.9 eV. For light polarised in the direction in which the crystal conducts best, the ε₂ of the transitions between bands is already over 1 at 0.3 eV, the lowest energy that is looked at, so no onset is given. A clear window, in which it stays under 1 just above the plasmon, is looked for only where the plasmon lies under 5 eV.", "At 633 nm, by axis, ε is −0.26 + 3.3i at 14° from a, 1.2 + 6.0i along b and 1.8 + 5.6i at 29° from c. Depending on the polarisation, the reflectance runs from 27 to 30%, a contrast of 3 points.", "Between 0.5 and 5 eV, a small sphere of it in water absorbs with its most prominent peak at 1.82 eV, where its cross-section for each volume is 27 μm² per μm³ and ε is −1.9 + 4.0i for the polarisation that absorbs most. By 5 eV that cross-section has risen further, to 39. The sphere's plasmon needs ε₁ near −3.5 and a small ε₂.", "From 1.29 eV to 1.98 eV, ε₁ is negative for one polarisation and positive for another. But to count as hyperbolic it has to be larger in size than ε₂ in both, and no such range is 0.05 eV wide. Within that stretch it comes nearest at 1.90 eV, where ε is −0.96 + 3.6i at 15° from a and 1.6 + 5.9i at 29° from c.", "The remaining notes are on the crystal's structure and ground state.", "Its volume ends 5% larger than in the measured structure from which it began, which is beyond the usual error."]}, "run_times": {"this_property": ["r²SCAN single point with independent-particle optics (15 atoms, 7×7×7 k-mesh, 120 empty bands, spin-polarised): 6.4 h on 16 vCPUs (AMD EPYC)."]}}